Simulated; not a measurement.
{"conductor": "Rh (fcc)", "boundary": "Σ5 (310)[001] symmetric tilt boundary", "disorientation_deg": 36.9, "guest": "Cu", "series": ["The resistance that guests add to the Σ5 (310)[001] symmetric tilt boundary of Rh (fcc)", "The resistance that Cu adds to conductors' grain boundaries"], "method": "Landauer transmission at zero bias between two semi-infinite perfect crystals, from plane-wave PAW DFT in our DFT code, in r²SCAN, PBEsol and LAK (the meta-GGA of Lebeda, Aschebrock and Kümmel), all on one structure. The junction's potential comes from a slab of 80 atoms, with about 15 Å or more of each crystal, k-points that span 38 Å or more, a Gaussian smearing of 0.1 eV and no search for lower electronic states. Each crystal's potential comes from a bulk run of its own. The plane waves fade out smoothly around 450 eV in r²SCAN, 360 eV in PBEsol and 570 eV in LAK. The conductance per area, G, is averaged over the electrons' energies at 300 K, with the atoms at rest, and is summed over 589 inequivalent k-points in r²SCAN, which the program refined. With G₁ and G₂ the perfect crystals' ballistic conductances, the specific resistance is 1/G − (1/G₁ + 1/G₂)/2, a formula that takes the arriving electrons' directions to be randomised. 1 fΩ m² is 10⁻¹⁵ Ω m². Those sizes and methods are of the cell with 4.38 guests per nm². The clean boundary has the same cutoffs, in its own repeat.", "structure_found_by": "The clean boundary is flat, ordered and at 0 K. 3,467 trials on interatomic potentials, ranked by the learned potential PET-MAD, proposed its forms. r²SCAN relaxed the best in a periodic bicrystal, whose boundaries are about 12 Å apart, and this is the lowest that ended soundly, or the simplest that ties with it. It was then set between two perfect crystals at r²SCAN's lattice, which were held at the offset of that bicrystal's grains, and r²SCAN relaxed the 18 Å between them again, in a slab with about 7 Å or more of each. At 1.09 guests per nm², a learned potential proposed the guest's sites, r²SCAN relaxed 7 of them, and the lowest sound one was taken. Each denser cell starts from that site in a smaller repeat, with no new search, so it needn't be the lowest form at its coverage, and whether it would form wasn't calculated. Every cell was relaxed as a bicrystal with guests at one of its two boundaries, whose grains could part and slide, and then between perfect crystals as the clean one was. The guests are an ordered array, and not a random one. The dilute guest had no moment over 0.1 μB, so no cell has spin.", "tests": "On 15 ordered grain boundaries in 11 conductors, 25 Å of each crystal in the slab changed the resistance by at most 0.5%. Relaxing a region about 10 Å thicker around each of those boundaries changed its resistance by at most 2%. As a second code, SIESTA with TBtrans repeated 200 of our smaller ordered boundaries in PBEsol, on the same structures and by the same formula. Of those, 95 had a guest, and 183 were drawn at random. It gave no result on 2 more. Our DFT code's whole resistance differed from SIESTA's by a median 1.3%, and by at most 20%. In seven null tests, in which the guest was the host's own atom in a shaken supercell, the resistance came within 1.5% of the clean boundary's, and our margin for a real change is twice that. Without the refined run, what the guests add in the main method moved by a median 0.2% of the clean boundary's resistance, and by at most 3%, in 51 cells of 19 cases. A null test at copper's coherent twin was then 3.6% off, so without that run the margin is 7% at a boundary that reflects under a tenth.", "lab_check": "We found no usable measurement of what a known amount of an impurity adds to a boundary's resistance. On elemental metals' clean boundaries this method missed its lab check, as in earlier studies, since real polycrystals resisted up to several times as much.", "the_dilute_site": {"about": "In r²SCAN, PBEsol and RPBE, on r²SCAN's structures, scaled to each method's lattice, at a fixed length and at 0 K. A negative energy favours the boundary over the guest's lowest site in the bulk. In 20 tests, twice the area moved such an energy by about 0.04 eV on average (3 to 6% of the mean size), and by 0.2 eV at most. The lab check above isn't of these energies.", "sort": "in place of Rh", "distance_from_the_boundary's_plane_A": 1.84, "segregation_energy_eV": {"r²SCAN": -0.17, "PBEsol": -0.21, "RPBE": -0.15}}, "by_coverage": [{"guests_per_nm2": 1.09, "guests'_spacing_along_their_rows_and_between_those_A": [9.7, 9.5], "doubts": ["Some of these results are doubtful; see the notes after them."], "results": {"r²SCAN": {"specific_resistance_fOhm_m2": 0.537, "conductance_per_fOhm_m2": 1.042, "perfect_crystal's_ballistic_conductance_per_fOhm_m2": 2.36, "percent_of_channels_reflected": 55.9, "program's_estimate_of_the_k_sum's_error_in_the_conductance_percent": 0.8}, "PBEsol": {"specific_resistance_fOhm_m2": 0.552, "conductance_per_fOhm_m2": 1.023, "perfect_crystal's_ballistic_conductance_per_fOhm_m2": 2.35, "percent_of_channels_reflected": 56.5, "program's_estimate_of_the_k_sum's_error_in_the_conductance_percent": 0.9}, "LAK": {"specific_resistance_fOhm_m2": 0.521, "conductance_per_fOhm_m2": 1.063, "perfect_crystal's_ballistic_conductance_per_fOhm_m2": 2.38, "percent_of_channels_reflected": 55.4, "program's_estimate_of_the_k_sum's_error_in_the_conductance_percent": 0.9}}, "clean_boundary's_specific_resistance_fOhm_m2": {"r²SCAN": 0.525, "PBEsol": 0.543, "LAK": 0.502}, "added_resistance_fOhm_m2": {"r²SCAN": 0.012, "PBEsol": 0.009, "LAK": 0.018}, "added_as_percent_of_the_clean": {"r²SCAN": 2, "PBEsol": 2, "LAK": 4}, "agreement": "The change is within our margin of 3% in some of the methods.", "in_r²SCAN": {"guest's_neighbours_within_1.25_times_its_shortest_bonds_A": {"Rh": [2.42, 2.55, 2.57, 2.58, 2.58, 2.6, 2.67, 2.67, 2.75, 2.75]}, "widening_over_the_clean_boundary_A": -0.02, "grains'_slide_from_the_start_A": 0.07, "largest_change_in_a_distance_under_3.5_A_from_the_start_A": 0.06, "guest's_Bader_charge_e": 0.2}, "notes_on_the_results": {"doubts": ["In r²SCAN and PBEsol and LAK this cell or the clean one lacks the second, refined self-consistent run, so their difference is less sure.", "In the transmission's longer slab r²SCAN leaves a force of 0.11 eV/Å on a relaxed atom."]}}, {"guests_per_nm2": 4.38, "guests'_spacing_along_their_rows_and_between_those_A": [3.8, 6.0], "doubts": ["Some of these results are doubtful; see the notes after them."], "results": {"r²SCAN": {"specific_resistance_fOhm_m2": 0.591, "conductance_per_fOhm_m2": 0.9869, "perfect_crystal's_ballistic_conductance_per_fOhm_m2": 2.37, "percent_of_channels_reflected": 58.3, "program's_estimate_of_the_k_sum's_error_in_the_conductance_percent": 0.9}, "PBEsol": {"specific_resistance_fOhm_m2": 0.599, "conductance_per_fOhm_m2": 0.9766, "perfect_crystal's_ballistic_conductance_per_fOhm_m2": 2.35, "percent_of_channels_reflected": 58.5, "program's_estimate_of_the_k_sum's_error_in_the_conductance_percent": 0.8}, "LAK": {"specific_resistance_fOhm_m2": 0.577, "conductance_per_fOhm_m2": 1.003, "perfect_crystal's_ballistic_conductance_per_fOhm_m2": 2.38, "percent_of_channels_reflected": 57.8, "program's_estimate_of_the_k_sum's_error_in_the_conductance_percent": 0.9}}, "clean_boundary's_specific_resistance_fOhm_m2": {"r²SCAN": 0.525, "PBEsol": 0.543, "LAK": 0.502}, "added_resistance_fOhm_m2": {"r²SCAN": 0.066, "PBEsol": 0.055, "LAK": 0.074}, "added_as_percent_of_the_clean": {"r²SCAN": 13, "PBEsol": 10, "LAK": 15}, "agreement": "All 3 methods with a value have it raise the resistance, by 10% to 15%.", "in_r²SCAN": {"guest's_neighbours_within_1.25_times_its_shortest_bonds_A": {"Rh": [2.38, 2.55, 2.56, 2.56, 2.58, 2.59, 2.67, 2.67, 2.82, 2.82]}, "widening_over_the_clean_boundary_A": -0.11, "grains'_slide_from_the_start_A": 0.29, "largest_change_in_a_distance_under_3.5_A_from_the_start_A": 0.31, "guest's_Bader_charge_e": 0.19}, "notes_on_the_results": {"doubts": ["In r²SCAN and PBEsol and LAK this cell or the clean one lacks the second, refined self-consistent run, so their difference is less sure.", "In the transmission's longer slab r²SCAN leaves a force of 0.12 eV/Å on a relaxed atom."]}}], "the_boundary": {"about": "In r²SCAN, for the clean boundary in the periodic bicrystal. A bond joins atoms within 3.24 Å. An atom is disturbed if its neighbours lie, as a root mean square, over a tenth of the shortest bond from their places in either grain.", "lattice_constants_A": [3.801, 3.801, 3.801], "energy_J_m2": 1.458, "excess_volume_A3_per_A2": 0.35, "repeat's_area_A2": 22.8, "the_boundary's_plane_is": "a glide plane", "disturbed_atoms_per_nm2": 35.0, "net_bonds_missing_per_nm2": 26.3, "shortest_distances_A": {"bicrystal": {"Rh–Rh": 2.45}, "bulk": {"Rh–Rh": 2.69}}}, "structure_at_4.38_guests_per_nm2": {"guest's_place_among_the_atoms_between_counted_from_0": 12, "repeat_in_the_plane_A": [[3.8006, 0.0, 0.0], [0.0, 6.0093, 0.0]], "lower_crystal": {"fills_the_heights_below_A": 2.582, "vectors_A": [[-3.8006, 0.0, 0.0], [0.0, -6.0093, 0.0], [1.9003, -1.8028, 0.6009]], "atoms_A": [["Rh", -0.001, 4.484, 5.887]]}, "atoms_between_A": [["Rh", 1.899, 1.475, 2.893], ["Rh", -0.001, 5.685, 3.483], ["Rh", 1.899, 3.879, 4.077], ["Rh", -0.001, 2.076, 4.7], ["Rh", 1.899, 0.275, 5.28], ["Rh", -0.001, 4.471, 5.878], ["Rh", 1.899, 2.681, 6.508], ["Rh", -0.001, 0.874, 7.087], ["Rh", 1.899, 5.093, 7.649], ["Rh", -0.001, 3.262, 8.28], ["Rh", 1.899, 1.464, 8.934], ["Rh", -0.001, 5.687, 9.457], ["Cu", 1.899, 3.86, 9.88], ["Rh", -0.001, 2.04, 10.888], ["Rh", 1.899, 0.126, 11.121], ["Rh", 1.899, 3.522, 12.24], ["Rh", -0.002, 5.356, 12.728], ["Rh", 1.899, 1.171, 13.393], ["Rh", -0.002, 2.964, 13.919], ["Rh", 1.899, 4.769, 14.551], ["Rh", -0.002, 0.577, 15.147], ["Rh", 1.899, 2.375, 15.76], ["Rh", -0.002, 4.164, 16.355], ["Rh", 1.899, 5.974, 16.938], ["Rh", -0.002, 1.762, 17.554], ["Rh", 1.899, 3.575, 18.158], ["Rh", -0.002, 5.371, 18.753], ["Rh", 1.899, 1.171, 19.354], ["Rh", -0.002, 2.971, 19.957], ["Rh", 1.899, 4.775, 20.549]], "upper_crystal": {"fills_the_heights_above_A": 20.857, "vectors_A": [[3.8006, 0.0, 0.0], [0.0, 6.0093, 0.0], [-1.9003, 1.8028, 0.6009]], "atoms_A": [["Rh", -0.002, 1.774, 17.552]]}}, "run_times": ["r²SCAN relaxation between two leads, in our DFT code (54 atoms): 8 s on one H200.", "r²SCAN relaxation of a bicrystal and its third vector, in our DFT code, 2 runs (152 atoms): 262 to 692 s each on 32 vCPUs (Intel Xeon).", "r²SCAN relaxation between two leads, in our DFT code, 2 runs (54 to 216 atoms): 173 to 299 s each on 32 vCPUs (AMD EPYC, Intel Xeon).", "r²SCAN transmission in our DFT code, 3 runs (80 to 320 atoms): 40 to 316 s each on one H100.", "PBEsol transmission in our DFT code (320 atoms): 296 s on one H100.", "LAK transmission in our DFT code, 2 runs (80 to 320 atoms): 40 to 355 s each on one H100.", "PBEsol transmission in our DFT code, 2 runs (80 atoms): 312 to 656 s each on 32 vCPUs (AMD EPYC).", "r²SCAN relaxation of a bicrystal and its third vector, in our DFT code, 2 runs (38 atoms): 18 to 125 s each on 16 vCPUs (AMD EPYC, AMD EPYC 9755).", "LAK transmission in our DFT code (80 atoms): 1,519 s on 32 vCPUs (Intel Xeon)."]}